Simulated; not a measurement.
{"formula": "Sr2Cu3In", "space_group": "Fmmm", "property": "optical response and colour of a metal", "method": {"name": "r²SCAN", "program": "dft", "known_error": "In our tests on 21 metals, its reflectance near 633 nm missed the measured one by 4 percentage points in the median, but by 19 to 28 in copper, TiN and AuAl₂, and in an earlier test by 38 in VN."}, "notes": ["The spectrum is that of independent particles, without local fields or spin–orbit coupling. The free electrons' damping isn't calculated, but taken as 0.1 eV. The transitions between bands are smeared by 0.1 eV, and their lifetimes, which would smooth peaks and dips, are left out.", "A reflectance is a flat surface's at normal incidence, and the colour is that of its mirror reflection in daylight. They and ε are means over polarisations. The film is free-standing and has that mean ε, and the sunlight is AM1.5G. The sphere is far smaller than the wavelength, and a value for a range is a mean over photon energy.", "r²SCAN puts the filled d bands of Cu too high, so any transitions from them begin too low, in a true metal by some tenths of an eV.", "The lowest plasmon is taken as the first energy at which ε₁ rises through zero with an ε₂ under 2, or under 5 if that zero is sharp. The strongest peak of energy loss can lie far higher."], "values": {"unscreened_plasma_energy_of_free_electrons_eV": 4.11, "least_unscreened_plasma_energy_over_polarisations_eV": 2.3, "polarisation_of_plasmon_and_onset": "along c", "lowest_plasmon_eV": 6.03, "interband_onset_eV": null, "reflectance_percent": {"450 nm": 52, "550 nm": 61, "633 nm": 65, "650 nm": 66}, "permittivity_at_633_nm": {"ε1": -10, "ε2": 7.7}, "interband_ε2": {"0.5 eV": 85, "0.75 eV": 40, "1 eV": 23, "1.25 eV": 24, "1.5 eV": 21, "2 eV": 7.2, "3 eV": 6.1, "5 eV": 2.6}, "plasmonic_quality_−ε1/ε2_at_633_nm": 1.3, "colour_CIELAB": {"L*": 82, "a*": 0, "b*": 8, "C*": 8}, "sunlight_absorbed_by_an_opaque_piece_percent": 33, "daylight_through_a_10_nm_film_percent": 46, "width_of_hyperbolic_range_eV": 0.0, "absorption_of_a_small_sphere_in_water_um2_per_um3": {"400 to 700 nm": 30, "700 to 1350 nm": 6.5}, "mean_interband_ε2_from_800_to_2500_nm": 33}, "structure": {"cell": {"a": 9.031, "b": 8.728, "c": 15.195}, "sites": [["Sr", "8f", 0.25, 0.25, 0.25], ["Sr", "8g", 0.2392, 0, 0], ["Cu", "8i", 0, 0, 0.1609], ["Cu", "16m", 0, 0.2606, 0.4204], ["In", "8i", 0, 0, 0.3359]], "relaxed_in": "r²SCAN", "starting_structure": "a guess, made by putting other elements into a known structure and scaling its cell"}, "ground_state": {"method": "r²SCAN", "program": "dft", "energy_above_hull_meV_per_atom": 114, "magnetic_order": "none"}, "notes_on_the_results": {"notes": ["The free electrons' plasma energy is 4.11 eV (2.3 along a, 4.7 along b and 4.8 along c). The plasmon is given for light polarised along c, where the crystal conducts best. With the transitions between bands, the lowest plasmon lies at 6.03 eV, where that polarisation's ε₁ rises through zero and ε₂, with the free electrons' part, is 2.0. By axis, the lowest plasmons are: none under 8 eV (a zero at 0.25 eV is too damped) along a, 5.75 eV along b and 6.03 eV along c.", "For light polarised along c, the ε₂ of the transitions between bands is already over 1 at 0.3 eV, the lowest energy that is looked at, so no onset is given. A clear window, in which it stays under 1 just above the plasmon, is looked for only where the plasmon lies under 5 eV.", "At 633 nm, by axis, ε is −0.08 + 6.3i along a, −16 + 8.6i along b and −15 + 8.1i along c. Depending on the polarisation, it reflects 35% along a, 80% along b and 80% along c, a contrast of 45 points.", "Between 0.5 and 5 eV, a small sphere of it in water absorbs with its most prominent peak at 4.22 eV, where its cross-section for each volume is 142 μm² per μm³ and ε is −3.1 + 2.2i for the polarisation that absorbs most. The sphere's plasmon needs ε₁ near −3.5 and a small ε₂.", "From 3.54 eV to 5.41 eV, ε₁ is negative for one polarisation and positive for another, and that is the widest of several such stretches. But to count as hyperbolic it has to be larger in size than ε₂ in both, and no such range is 0.05 eV wide. Within that stretch it comes nearest at 5.12 eV, where ε is 1.4 + 4.2i along a, −1.1 + 1.8i along b and −0.95 + 2.1i along c."]}, "run_times": {"this_property": ["r²SCAN single point with independent-particle optics (12 atoms, 200 k-points, 100-point k-mesh for the optics, 195 bands, k·p interpolation between the k-points): 3.5 min on 4 vCPUs (AMD EPYC)."]}}